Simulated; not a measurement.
{"formula": "KNpGeBr6", "space_group": "P-31c", "property": "electric field gradients and quadrupole couplings", "method": {"name": "r²SCAN+U (U = 1 eV on Np)", "program": "dft", "known_error": "In our tests on 74 crystals, none a known magnet or with a U, 83 quadrupole couplings lay typically 10% from the measured ones, but small ones can be far off, and in four salts with nearly degenerate d orbitals Fe's Mössbauer splittings were mostly 1.6 to 3 times too large."}, "notes": ["The gradients are for atoms at rest. Vzz is the tensor's principal value of largest size. A coupling is the size of eQVzz/h, for the isotope's tabulated quadrupole moment Q (Stone, IAEA, INDC(NDS)-0833, 2021).", "Spin–orbit coupling is left out, which can move the gradients at and beside Np. In our tests it moved some heavy elements' by next to nothing, and Bi's in Bi₂Se₃ by over half.", "The gradients are those of the magnetic state, whose order, uneven filling of the orbitals or slight distortion can give a site a gradient or an asymmetry that the structure's symmetry forbids. Where it makes a site's atoms differ, the largest is given. An NQR line leaves out the hyperfine field of that order, which would split it.", "The remaining notes are on the crystal's structure and ground state.", "The ground state's moments on neptunium are the spins alone, without the orbital moments that spin–orbit coupling brings. The real moments on neptunium, and their order, may be quite different, or they may vanish.", "r²SCAN+U can choose the wrong magnetic order, or give one to a crystal that really has none."], "caution": "Some of these results are doubtful; see the notes after them.", "values": {"sites": {"K": {"Vzz_1e21_V_per_m2": -0.149, "asymmetry": 0.0, "isotope": "39K", "quadrupole_coupling_size_MHz": 0.217, "highest_NQR_line_MHz": 0.109}, "Np": {"Vzz_1e21_V_per_m2": null}, "Ge": {"Vzz_1e21_V_per_m2": -0.56, "asymmetry": 0.0, "isotope": "73Ge", "quadrupole_coupling_size_MHz": 2.67, "highest_NQR_line_MHz": 0.445}, "Br": {"Vzz_1e21_V_per_m2": -12.8, "asymmetry": 0.98, "isotope": "79Br", "quadrupole_coupling_size_MHz": 95.5, "highest_NQR_line_MHz": 54.9}}}, "structure": {"cell": {"a": 7.373, "c": 14.2}, "sites": [["K", "2b", 0, 0, 0], ["Np", "2c", "1/3", "2/3", 0.25], ["Ge", "2d", "2/3", "1/3", 0.25], ["Br", "12i", 0.0094, 0.3719, 0.6338]], "relaxed_in": "r²SCAN+U (U = 1 eV on Np)", "starting_structure": "a calculated one from the Alexandria database"}, "ground_state": {"method": "r²SCAN+U", "program": "dft", "energy_above_hull_meV_per_atom": 36, "magnetic_order": "ferromagnetic", "kind_of_order_is_decided_in_this_method": false}, "notes_on_the_results": {"notes": ["In 10²¹ V/m², Vzz comes out as −0.89 (asymmetry 0.00) at Np. That isn't given as a value, since the f shell may be partly filled, and this calculation can't be relied on for which of its orbitals are filled.", "By Löwdin's projections, Br's p orbital along the axis of Vzz holds 1.89 electrons, and the two across it 1.75 each on average. These counts move charge from anions to cations, so they compare only between sites with like neighbours, and to about 0.03 electron. In our tests an imbalance of under 0.2 electron followed the gradient poorly.", "Where the asymmetry is near 1, Vzz's sign and axis say little.", "The remaining notes are on the crystal's structure and ground state.", "The magnetic order is undecided, since the lowest states are too close to rank with confidence. The spins lie 7.4 Å or more apart and hardly couple, so they would be paramagnetic at all but the lowest temperatures.", "The electrons with a U may settle in several states, and this is the lowest that a search found in this cell."]}, "run_times": {"this_property": ["r²SCAN+U single point with electric field gradients (18 atoms, 75 k-points, spin-polarised): 43 s on 16 vCPUs (Intel Xeon).", "r²SCAN+U single point (18 atoms, 75 k-points, spin-polarised): 50 s on 16 vCPUs (Intel Xeon).", "Together these used 25 vCPU-minutes."]}}